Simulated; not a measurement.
{"formula": "VWMnCo9", "space_group": "R3m", "property": "orbital make-up of the electronic states", "method": {"name": "r²SCAN, with Löwdin's projections of the states", "program": "our DFT code", "known_error": "In our tests on 61 crystals, our DFT code and VASP agreed within 0.05 eV on a centre and 1 point on a share nine times in ten, but another choice of orbitals often changes a share by 10 to 60% of itself, and typically moves a centre by 0.1 eV, or by 0.3 for an early metal's d and 0.7 for a metal's p."}, "notes": ["Our DFT code projects the states on free atoms' orbitals, made orthogonal by Löwdin's method, and our own script averages over energy, so counts and shares are approximate.", "A shell's centre is the mean energy of the middle 80% of its filled states, over all its element's atoms, and its marks are the means around their 10% and 90% points. Its count includes its share of the bonds, so a formally empty shell has one too.", "Energies are from the Fermi level, and states are counted down to −12 eV, or −17 for V 3d and W 5d. A shell may have gaps between its marks, so its centre is a mean and needn't be a level. Weight in a distant band can pull a mark far out, and the centre too.", "Densities of states are of both spins, and are converged to about 5%, except beside narrow peaks and in dips. Those at the Fermi level are averaged over about 0.1 eV, so beside a steep edge they take in its tail.", "The rest of the states lies in shells that aren't named, such as most elements' outer s, or in no orbital, as between the atoms. Most metals' empty p shells aren't projected on, so their neighbours' counts and shares take in part of that weight.", "These states are calculated without spin–orbit coupling, which would split W 5d.", "The remaining notes are on the crystal's structure and ground state.", "r²SCAN puts the magnetic metals Cr, Fe and Co too low in energy beside many of their compounds, so one that has been made can seem unstable, most of all where that element is among its competing phases.", "r²SCAN can give a metal moments that are too large, or that the real one lacks, and can choose the wrong order."], "values": {"filled_shells": {"V 3d": {"electrons_per_atom": 3.9, "centre_eV": -2.66, "lower_mark_eV": -4.7, "upper_mark_eV": -0.7}, "W 5d": {"electrons_per_atom": 5.1, "centre_eV": -3.64, "lower_mark_eV": -5.4, "upper_mark_eV": -1.0}, "Mn 3d": {"electrons_per_atom": 5.7, "centre_eV": -2.38, "lower_mark_eV": -4.6, "upper_mark_eV": -0.7}, "Co 3d": {"electrons_per_atom": 7.8, "centre_eV": -2.46, "lower_mark_eV": -4.5, "upper_mark_eV": -0.7}}, "states_at_the_fermi_level_per_eV_per_atom": 0.75, "mean_states_per_eV_per_atom_in_ranges_from_the_fermi_level": {"−1.5 to 0 eV": 1.35, "−0.3 to 0 eV": 0.8, "0 to 0.3 eV": 0.82, "0 to 1.5 eV": 1.01}, "shares_at_the_fermi_level_percent": {"Co 3d": 76, "W 5d": 5, "Mn 3d": 4, "V 3d": 4, "the rest": 11}, "states_at_the_fermi_level_per_eV_per_atom_of_its_element": {"V 3d": 0.34, "W 5d": 0.48, "Mn 3d": 0.35, "Co 3d": 0.76}}, "structure": {"cell": {"a": 5.036, "c": 18.652}, "sites": [["V", "3a", 0, 0, 0], ["W", "3a", 0, 0, 0.2149], ["Mn", "3a", 0, 0, 0.7759], ["Co", "9b", 0.1639, 0.8361, 0.5555], ["Co", "9b", 0.1664, 0.8336, 0.3289], ["Co", "9b", 0.1718, 0.8282, 0.1067]], "relaxed_in": "r²SCAN", "starting_structure": "a calculated one, made by putting other elements into a structure from the Materials Project or the Crystallography Open Database and relaxing it with the learned potential PET-OMat"}, "ground_state": {"method": "r²SCAN", "program": "our DFT code", "energy_above_hull_meV_per_atom": 152, "magnetic_order": "ferrimagnetic"}, "notes_on_the_results": {"notes": ["Within 1.5 eV of the Fermi level the density of states, per eV and atom and averaged over about 0.1 eV, is highest (1.97) at −1.15 eV. Within 1.5 eV of the Fermi level it is lowest (0.74) at −0.05 eV."]}, "run_times": {"this_property": ["Our DFT code, r²SCAN single point with density of states (12 atoms, 9×9×9 k-mesh, 16×16×16 k-mesh for the density of states, spin-polarised): 2.4 min on 16 vCPUs (AMD EPYC)."]}}